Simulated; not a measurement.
{"formula": "La12Cu5Bi", "space_group": "Immm", "property": "electric field gradients and quadrupole couplings", "method": {"name": "r²SCAN", "program": "dft", "known_error": "In our tests on 74 crystals, 83 quadrupole couplings of various elements lay typically 10% from the measured ones, and within 25% four times in five, though small ones can be far off."}, "notes": ["The gradients are for atoms at rest. Vzz is the tensor's principal value of largest size. A coupling is the size of eQVzz/h, for the isotope's tabulated quadrupole moment Q (Stone, IAEA, INDC(NDS)-0833, 2021, and for Bi arXiv:2503.19488). A site's number counts its element's sites in the structure's order. The gradients are calculated with harder PAW data than usual, which can change the gradients at elements other than Bi by about a tenth.", "Spin–orbit coupling is left out, which can move the gradients at and beside Bi. In our tests it moved some heavy elements' by next to nothing, and Bi's in Bi₂Se₃ by over half."], "caution": "Some of these results are doubtful; see the notes after them.", "structure": {"cell": {"a": 9.36, "b": 10.269, "c": 11.299}, "sites": [["La", "8l", 0, 0.1913, 0.2097], ["La", "8m", 0.3055, 0, 0.3202], ["La", "8n", 0.2895, 0.18, 0], ["Cu", "2a", 0, 0, 0], ["Cu", "4g", 0, 0.3657, 0], ["Cu", "4j", 0.5, 0, 0.1145], ["Bi", "2c", 0.5, 0.5, 0]], "relaxed_in": "r²SCAN", "starting_structure": "a calculated one from the Alexandria database"}, "values": {"sites": {"La1": {"Vzz_1e21_V_per_m2": 9.18, "asymmetry": 0.9, "isotope": "139La", "quadrupole_coupling_size_MHz": 45.7, "highest_NQR_line_MHz": 8.95}, "La2": {"Vzz_1e21_V_per_m2": -9.65, "asymmetry": 0.36, "isotope": "139La", "quadrupole_coupling_size_MHz": 48.1, "highest_NQR_line_MHz": 10.2}, "La3": {"Vzz_1e21_V_per_m2": -7.87, "asymmetry": 0.16, "isotope": "139La", "quadrupole_coupling_size_MHz": 39.2, "highest_NQR_line_MHz": 8.38}, "Cu1": {"Vzz_1e21_V_per_m2": 2.06, "asymmetry": 0.77, "isotope": "63Cu", "quadrupole_coupling_size_MHz": 10.9, "highest_NQR_line_MHz": 5.98}, "Cu2": {"Vzz_1e21_V_per_m2": 0.73, "asymmetry": 0.79, "isotope": "63Cu", "quadrupole_coupling_size_MHz": 3.86, "highest_NQR_line_MHz": 2.12}, "Cu3": {"Vzz_1e21_V_per_m2": 6.14, "asymmetry": 0.12, "isotope": "63Cu", "quadrupole_coupling_size_MHz": 32.7, "highest_NQR_line_MHz": 16.4}, "Bi": {"Vzz_1e21_V_per_m2": -25.2, "asymmetry": 0.21, "Vzz_axis": "along a", "isotope": "209Bi", "quadrupole_coupling_size_MHz": 257, "highest_NQR_line_MHz": 42.7}}}, "ground_state": {"method": "r²SCAN", "program": "dft", "energy_above_hull_meV_per_atom": 48, "magnetic_order": "none"}, "notes_on_the_results": {"notes": ["By Löwdin's projections, Bi's p orbital along the axis of Vzz holds 1.29 electrons, and the two across it 1.24 each on average. These counts move charge from anions to cations, so they compare only between sites with like neighbours, and to about 0.03 electron. In our tests an imbalance of under 0.2 electron followed the gradient poorly.", "At La1, La2, La3, Cu1, Cu2 and Cu3, a coarser mesh of k-points may change the gradient by up to a quarter, or by 0.04 × 10²¹ V/m² where it is small.", "Where the asymmetry is near 1, Vzz's sign and axis say little."]}, "run_times": {"this_property": ["r²SCAN single point with electric field gradients, 2 runs (18 atoms, 800 eV cutoff): 98 s (192 k-points) and 3.6 min (7×7×7 k-mesh) on 16 vCPUs (Intel Xeon).", "r²SCAN single point (18 atoms, 192 k-points): 58 s on 16 vCPUs (Intel Xeon).", "Together these used 1.7 vCPU-hours."]}}